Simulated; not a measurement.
{"formula": "ScCoAs2", "space_group": "P4/nmm", "property": "plasma frequency and Fermi velocity", "method": {"name": "r²SCAN", "program": "The DFT code and BoltzTraP2 26.3.1", "known_error": "In our tests on 28 metals, its plasma frequencies missed the measured ones by 13% in the median and were mostly too high, most of all in the magnets Fe and FeSn, at 1.7 and 2.6 times the measured."}, "notes": ["BoltzTraP2 interpolated the bands from 1001 irreducible k-points. The sums over the Fermi surface are at 300 K, without spin–orbit coupling. The plasma frequency is Drude's, unscreened. All electrons are taken to have one mean free path λ, which isn't calculated. Correlations that make electrons heavier are left out.", "These are the figures of the magnetic order that is given, and can change much with that order.", "The remaining notes are on the crystal's structure and ground state.", "r²SCAN puts the magnetic metals Cr, Fe and Co too low in energy beside many of their compounds, so one that has been made can seem unstable, most of all where that element is among its competing phases.", "r²SCAN can give a metal moments that are too large, or that the real one lacks, and can choose the wrong order."], "caution": "The crystal's structure or ground state is in some doubt; see the notes after the results.", "structure": {"origin_choice": 2, "cell": {"a": 3.829, "c": 8.891}, "sites": [["Sc", "2c", 0.25, 0.25, 0.2609], ["Co", "2a", 0.75, 0.25, 0], ["As", "2b", 0.75, 0.25, 0.5], ["As", "2c", 0.25, 0.25, 0.8536]], "relaxed_in": "r²SCAN", "starting_structure": "a calculated one from the Alexandria database"}, "values": {"plasma_frequency_eV": 4.29, "rms_fermi_velocity_1e5_m_per_s": 4.57, "resistivity_times_mean_free_path_1e-16_ohm_m2": 13.6, "lowest_plasma_frequency_eV": 2.97, "highest_plasma_frequency_eV": 4.82, "resistivity_times_mean_free_path_along_best_axis_1e-16_ohm_m2": 11.2, "resistivity_times_mean_free_path_along_worst_axis_1e-16_ohm_m2": 23.8, "spin_polarisation_of_current_percent": 5}, "ground_state": {"method": "r²SCAN", "program": "dft", "energy_above_hull_meV_per_atom": 134, "magnetic_order": "ferromagnetic", "kind_of_order_is_decided_in_this_method": false}, "notes_on_the_results": {"notes": ["The plasma frequency is 4.82 eV in the ab plane and 2.97 along c, with a root mean square of 4.29.", "The resistivity times λ is 11.2 × 10⁻¹⁶ Ω m² in the ab plane and 23.8 along c, with a harmonic mean of 13.6.", "The mean plasma frequency is 3.11 eV for the majority spin and 2.96 eV for the minority spin, which add in squares. In these sums the two spins have 0.37 and 0.18 states per eV and atom, with root-mean-square velocities of 4.07 and 5.43 × 10⁵ m/s. With one relaxation time, the current's spin polarisation is 5%, in favour of the majority spin.", "The remaining notes are on the crystal's structure and ground state.", "The magnetic order is undecided, since the lowest states are too close to rank with confidence."]}, "run_times": {"this_property": ["r²SCAN single point with band energies, 8 runs (8 atoms, 800 k-points, spin-polarised): from 10 s (bands at 72 k-points) to 37 s (bands at 501 k-points) on 16 vCPUs, summing to 3.0 min.", "BoltzTraP2, band interpolation and Boltzmann transport, 4 runs (8 atoms): from 7 s (11 bands, 72 irreducible k-points) to 17 s (12 bands, 1,001 irreducible k-points) on 4 vCPUs, summing to 45 s.", "Together these used 51 vCPU-minutes."]}}